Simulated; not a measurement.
{"formula": "Ti3AlC", "space_group": "Pm-3m", "property": "Raman spectrum", "method": {"name": "harmonic modes at Γ, from force constants by perturbation theory in r²SCAN", "program": "The DFT code, with our own scripts for the modes and their symmetries", "known_error": "In our tests on 8 metals, half of 23 measured Raman lines were met within 2.1%, but three were 13 to 15% off."}, "notes": ["The k-points can move a metal's low modes far: in our tests a denser mesh raised one by half in one metal, and made a large imaginary one real in another."], "caution": "Some of these results are doubtful; see the notes after them.", "values": {"lines_allowed_by_symmetry": 0, "strongest_line_cm-1": null, "strongest_line_percent_of_area": null, "strongest_line_efficiency_1e-9_per_cm_per_sr": 0, "total_efficiency_1e-9_per_cm_per_sr": 0, "lines": [], "optical_modes_by_where_symmetry_allows_them": {"infrared": "3T1u", "neither Raman nor infrared": "T2u"}}, "structure": {"cell": {"a": 4.167}, "sites": [["Ti", "3c", 0, 0.5, 0.5], ["Al", "1a", 0, 0, 0], ["C", "1b", 0.5, 0.5, 0.5]], "relaxed_in": "r²SCAN", "starting_structure": "a calculated one from the Materials Project"}, "ground_state": {"method": "r²SCAN", "program": "dft", "energy_above_hull_meV_per_atom": 0, "magnetic_order": "none"}, "notes_on_the_results": {"notes": ["There is no first-order Raman line. Weaker scattering by pairs of phonons isn't calculated.", "Its harmonic spectrum, by frozen waves, has a mode of 35i cm⁻¹ at M, so the crystal may distort at 0 K, and all of this is for the undistorted structure."]}, "run_times": {"this_property": ["r²SCAN DFPT Γ-point phonons with their ground state (5 atoms, 1,372 k-points): 36 s on 16 vCPUs (AMD EPYC)."]}}